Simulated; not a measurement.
{"formula": "Ba2SrHf2O7", "space_group": "I4/mmm", "property": "Seebeck coefficient against doping and temperature", "of": {"carriers": "electrons"}, "method": {"name": "Boltzmann equation at a constant relaxation time, on HSE06's bands with spin–orbit coupling, as our own script fitted them to its levels and r²SCAN's", "program": "The DFT code and BoltzTraP2 26.3.1", "known_error": "In our only tests with gaps over 1 eV in r²SCAN, on three oxides and TiCoSb, whose gaps reach 2.2 eV, it fell short of all 14 measured coefficients, typically by a third. Our checks add no k-points between the lines that a note describes, so a value can occasionally be off by several times what they show, above all where many bands cross near an edge, as in a supercell."}, "notes": ["Each mass is that of one parabolic band with as many electrons and the same conductivity or Seebeck coefficient.", "The values without an axis are for grains of all orientations side by side.", "While one sign of carrier conducts, the coefficient depends on how the relaxation time changes with energy, and not on its length. The second set of values has scattering in proportion to the density of states, which in doped crystals missed measurements by more, nearly always falling short, and sometimes had the wrong sign.", "The highest power factor is sought among the dopings of 10¹⁷ to 10²¹ per cm³ that give the coefficient the carriers' own sign, and leave the Fermi level within 0.5 eV of the gap.", "Doping only moves the Fermi level in the static crystal's bands, which is crude at 10²¹ per cm³. Phonon drag and polarons are left out, and whether the crystal can be so doped or so heated isn't calculated.", "The remaining notes are on the crystal's structure and ground state.", "The gap in r²SCAN is typically 20 to 30% too narrow, by our tests."], "values": {"net_doping_per_cm3": [1e+18, 1e+19, 1e+20, 1e+21], "seebeck_coefficient_microvolt_per_K": {"300 K": [-566, -372, -201, -47], "600 K": [-668, -470, -276, -87], "900 K": [-709, -511, -313, -118]}, "seebeck_coefficient_with_scattering_by_density_of_states_microvolt_per_K": {"300 K": [-459, -267, -128, -48], "600 K": [-617, -420, -241, -79], "900 K": [-679, -481, -289, -100]}, "seebeck_coefficient_by_axis_microvolt_per_K": {"a": {"300 K": [-570, -376, -204, -49], "600 K": [-672, -474, -279, -89], "900 K": [-712, -514, -316, -120]}, "c": {"300 K": [-544, -351, -181, -35], "600 K": [-643, -445, -251, -68], "900 K": [-683, -485, -288, -98]}}, "conductivity_over_relaxation_time_1e18_per_ohm_m_s": {"300 K": [0.024, 0.24, 2.2, 25], "600 K": [0.023, 0.23, 2.2, 25], "900 K": [0.023, 0.23, 2.4, 25]}, "conductivity_over_relaxation_time_by_axis_1e18_per_ohm_m_s": {"a": {"300 K": [0.03, 0.3, 2.8, 34], "600 K": [0.03, 0.3, 3.0, 34], "900 K": [0.031, 0.31, 3.1, 35]}, "c": {"300 K": [0.011, 0.11, 0.92, 7.5], "600 K": [0.0086, 0.085, 0.82, 7.3], "900 K": [0.0079, 0.079, 0.77, 7.0]}}, "fermi_level_above_the_conduction_band_bottom_eV": {"300 K": [-0.09, -0.03, 0.04, 0.21], "600 K": [-0.26, -0.14, -0.01, 0.21], "900 K": [-0.44, -0.26, -0.07, 0.2]}, "conductivity_mass_in_electron_masses": {"300 K": [1.2, 1.2, 1.3, 1.1], "600 K": [1.2, 1.3, 1.3, 1.1], "900 K": [1.2, 1.2, 1.2, 1.1]}, "seebeck_mass_in_electron_masses": {"300 K": [1.8, 1.8, 2.1, 1.6], "600 K": [1.9, 1.9, 1.9, 1.5], "900 K": [1.8, 1.8, 1.7, 1.5]}, "highest_power_factor_over_relaxation_time_1e10_W_per_m_K2_s": {"300 K": 10, "600 K": 24, "900 K": 38}, "doping_at_that_power_factor_per_cm3": {"300 K": 3e+20, "600 K": 4e+20, "900 K": 6e+20}, "seebeck_coefficient_at_that_power_factor_microvolt_per_K": {"300 K": -132, "600 K": -156, "900 K": -159}, "gap_of_these_bands_eV": 5.17}, "structure": {"cell": {"a": 4.145, "c": 21.689}, "sites": [["Ba", "4e", 0, 0, 0.1856], ["Sr", "2a", 0, 0, 0], ["Hf", "4e", 0, 0, 0.4048], ["O", "2b", 0, 0, 0.5], ["O", "4e", 0, 0, 0.3082], ["O", "8g", 0, 0.5, 0.093]], "relaxed_in": "r²SCAN", "starting_structure": "a calculated one from the Alexandria database"}, "ground_state": {"method": "r²SCAN", "program": "dft", "energy_above_hull_meV_per_atom": 36, "magnetic_order": "none"}, "notes_on_the_results": {"notes": ["The bands are r²SCAN's, corrected by a fit to HSE06's own levels at 36 k-points. Near the edges the fit misses a point that is left out of it by about 4 meV, on average.", "The bands have a gap of 5.17 eV, against a gap of 4.16 eV in r²SCAN with spin–orbit coupling.", "Within 0.3 eV of their bottom, the conduction bands have minima at the zone-boundary point k = (0, 0, 1) (one valley), at a point near k = (0.07, 0.07, 0) (4 valleys, 0.05 eV higher) and at Γ (one valley, 0.11 eV higher). Here k is in the reciprocal axes of the conventional cell. Valleys with a barrier of under 15 meV between them count as one. Where two bands cross, the interpolation can make the crossing look like a valley.", "The sums count the calculated bands' states within 1.2 eV of the band edges, with BoltzTraP2's limit on the Fermi function's argument (fd._FD_XMAX) set to 60. For the second set, our script finds the mean squared velocity at each energy in bins of 0.005 meV, on up to eight randomly shifted k-meshes.", "BoltzTraP2 interpolated the bands from 390 k-points that symmetry leaves distinct, and misses further points near the edges by about 1 meV. The crystal's lattice planes lie up to 10.8 Å apart, so each k-point near a band edge was put on a line of 12 across the zone, at right angles to those planes. As a check, the sums were repeated with lines of half as many, and with a Fourier series that is smoother from one line to the next, each time with other random shifts. That changes the given tables of Seebeck coefficients and conductivities by 1% or less, with a coefficient's size taken as at least 86 μV/K and at most 500."]}, "run_times": {"this_property": ["r²SCAN+SOC single point with band energies, 5 runs (12 atoms, 64 k-points): from 10 s (bands at 16 k-points) to 21 s (bands at 65 k-points) on 16 vCPUs (AMD EPYC), summing to 72 s.", "r²SCAN+SOC single point with band energies (12 atoms, 64 k-points, bands at 6 k-points): 18 s on 4 vCPUs (Intel Xeon).", "Gaussian-process model of a hybrid's correction to the bands, 3 runs: 1 to 2 s each on 4 vCPUs (Intel Xeon), summing to 5 s.", "HSE06+SOC single point with band energies, 2 runs (12 atoms, 25 k-points, light settings): 57 s (bands at 12 k-points) and 76 s (bands at 18 k-points) on 16 vCPUs (AMD EPYC).", "r²SCAN+SOC single point with band energies, 3 runs (12 atoms, 64 k-points): from 34 s to 37 s (both of those: bands at 80 k-points) on 16 vCPUs (Intel Xeon), summing to 1.8 min.", "BoltzTraP2, band interpolation and Boltzmann transport, 3 runs (12 atoms, 16 bands): from 24 s (390 irreducible k-points) to 30 s (211 irreducible k-points) on 4 vCPUs (AMD EPYC), summing to 81 s.", "BoltzTraP2, band interpolation and search for valleys (12 atoms, 16 bands, 157 irreducible k-points): 5 s on 4 vCPUs (AMD EPYC).", "Together these used 90 vCPU-minutes."]}}